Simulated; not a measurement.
{"material": "amorphous Ni₅₇Zn₄₃", "nominal_atomic_percent": {"Ni": 57.0, "Zn": 43.0}, "how_its_cells_were_made": "The learned potential PET-MAD-S 1.6 cooled 6 melts of about 100 atoms (starting temperature 1300 to 1400 K) at 31 to 96 K/ps, with its pressure corrected to DFT's, to 45% of their starting temperature, and then to 300 K in a few ps. VASP, in r²SCAN at one k-point, without spin, then relaxed each glass's atoms and volume at 0 K. So fast a quench leaves more disorder than a real glass has, and the composition may really crystallise or unmix.", "cell": "Number 5 of 5. One cell's values scatter about the glass's.", "atoms_in_the_cell": {"Ni": 57, "Zn": 43}, "structure": {"method": "A learned potential's quench, relaxed in r²SCAN by VASP.", "cubic_cell_side_angstrom": 10.571, "positions_angstrom": {"Ni": [[6.49, 4.81, 3.42], [7.47, 8.58, 4.48], [9.14, 4.92, 2.89], [8.96, 7.55, 6.47], [10.47, 2.47, 9.81], [3.39, 10.19, 5.69], [7.38, 2.85, 2.1], [2.89, 10.44, 8.27], [2.14, 3.62, 5.48], [10.39, 3.72, 6.16], [5.19, 8.43, 5.94], [6.46, 4.24, 5.86], [1.23, 8.43, 10.01], [4.08, 4.14, 6.97], [3.15, 5.6, 3.32], [5.89, 0.85, 2.59], [0.16, 0.57, 0.8], [3.15, 4.2, 1.09], [1.04, 7.79, 5.6], [9.3, 0.04, 7.43], [9.93, 1.4, 5.45], [2.29, 2.1, 9.26], [3.27, 7.78, 4.68], [8.46, 4.91, 6.91], [5.62, 3.73, 0.06], [4.85, 10.46, 9.6], [4.35, 6.47, 7.76], [2.48, 10.51, 0.08], [5.94, 0.07, 5.01], [6.38, 2.42, 4.25], [1.08, 9.11, 1.71], [6.75, 6.65, 7.26], [8.85, 0.76, 9.74], [0.92, 4.72, 2.08], [2.95, 8.32, 7.15], [4.63, 10.04, 1.23], [10.05, 4.41, 8.55], [2.97, 1.81, 6.88], [8.83, 2.53, 7.79], [5.56, 7.92, 0.76], [9.62, 4.85, 0.42], [2.56, 5.94, 6.15], [4.69, 2.1, 8.68], [9.7, 7.17, 4.15], [5.04, 10.5, 7.27], [7.99, 5.5, 9.17], [1.8, 4.13, 7.76], [0.22, 3.06, 3.8], [1.17, 10.29, 6.52], [9.33, 9.07, 2.75], [3.43, 8.08, 2.01], [4.08, 1.48, 4.19], [2.54, 3.12, 3.17], [8.4, 0.61, 1.5], [7.77, 6.98, 2.64], [7.06, 9.64, 10.32], [1.62, 9.56, 4.1]], "Zn": [[6.42, 1.38, 0.28], [7.33, 5.08, 1.13], [8.36, 8.42, 8.64], [1.56, 2.41, 1.08], [7.26, 9.4, 6.68], [8.51, 3.45, 4.66], [7.64, 1.43, 6.11], [4.95, 6.08, 5.47], [7.66, 6.17, 4.97], [9.71, 2.74, 1.65], [6.91, 0.88, 8.43], [9.53, 9.18, 0.26], [0.63, 1.95, 7.47], [10.15, 6.69, 9.52], [1.29, 4.45, 10.14], [4.37, 3.88, 4.6], [3.57, 8.33, 9.95], [7.83, 7.32, 0.23], [3.97, 1.85, 0.44], [0.29, 8.48, 7.77], [5.7, 6.11, 9.69], [3.71, 4.36, 9.3], [5.64, 8.44, 8.52], [10.51, 0.61, 3.16], [0.59, 0.09, 9.08], [8.07, 3.15, 10.08], [0.73, 5.32, 4.45], [1.42, 7.31, 3.21], [6.31, 3.98, 8.22], [2.08, 6.51, 8.6], [5.46, 7.33, 3.38], [8.04, 0.52, 3.84], [4.95, 3.15, 2.34], [10.08, 6.93, 1.65], [1.74, 1.35, 4.81], [4.39, 9.62, 3.59], [5.26, 2.12, 6.34], [2.13, 6.5, 0.8], [2.6, 0.48, 2.42], [9.8, 9.49, 5.19], [4.84, 5.76, 1.54], [0.16, 5.97, 6.87], [6.94, 9.28, 2.18]]}}, "density": {"method": "The volume that VASP's r²SCAN gave after the learned potential's quench.", "known_error": "Against 31 measured amorphous metals it was 3% high on average, and its root-mean-square error in a change was 9%.", "g_per_cm3": 8.65}, "resistivity": {"method": "Calculated by the Kubo–Greenwood formula, in r²SCAN without spin, by our plane-wave PAW DFT code, at 500 eV on a shifted 3×3×3 mesh. The formula's delta function is broadened to a half-width of 0.1 eV at 1/e of its height. The conductivity is averaged over the axes. The structure is VASP's relaxed one, with no thermal motion, so the temperature enters only by the Fermi function. Spin–orbit coupling, localisation beyond the cell, and a real sample's impurities, voids and surfaces are left out.", "known_error": "It narrowly missed our bar on 93 measured amorphous metals with under 40% of Mn, Fe and Co. It was about 10% low on average, and the root-mean-square error of the logarithm was 26% (32% among films), against 53% for one constant. By a split made afterwards, the 71 that are based on transition metals give 21% against 28%, with 83% of clearly different pairs in the right order, where our bar is 85%. All ten that measure over 300 µΩ cm came out at 0.4 to 0.7 of that. Only one of the 93 held nitrogen, and none was a boride or phosphide of an early transition metal.", "cautions": ["Some of these results are doubtful; see the notes after them."], "at_300_k_microohm_cm": 81.6, "at_other_broadenings_microohm_cm": {"0.05 eV": 79.4, "0.2 eV": 92.6, "0.4 eV": 112.0}, "notes_on_the_results": {"cautions": ["In this cell, Bragg reflections are stronger than in most of our glasses, and such partial order can lower the resistivity.", "In this cell, the program found no broadening at which the conductivity is level at 300 K.", "Among the 16 checked alloys that were calculated at under 100 µΩ cm, one constant did nearly as well as this method (27% against 24%), and so good a conductor can need a larger cell."]}}, "density_of_states": {"method": "Our sums over the same levels, in r²SCAN without spin, by our plane-wave PAW DFT code, each broadened by exp(−x²/s²) with s = 0.15 eV, and counting both spins.", "known_error": "It wasn't checked against measurements. A measured Sommerfeld coefficient is larger than the bare one, by the electrons' coupling to vibrations and spins.", "at_the_fermi_level_per_ev_and_atom": 0.69}, "run_times": ["r²SCAN ground state and Kubo–Greenwood sums in our DFT code (100 atoms): 192 s on 16 vCPUs (AMD EPYC)."]}